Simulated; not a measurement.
{"formula": "Tm2CdS4", "space_group": "Fd-3m", "property": "the gap and the moments in a hybrid functional", "method": {"name": "a hybrid functional, starting from the crystal as relaxed in r²SCAN", "program": "dft", "settings": {"hybrid": "PBE0"}, "run_in": "PBE0", "as_run": ["The DFT code calculated the crystal as relaxed in r²SCAN, with no atom moved, in PBE0, which has 25% exact exchange at every range, with the rest of exchange and correlation from PBE."], "in_general": "Bands and any moments are made self-consistent in the hybrid from the ground state's magnetic order, with atoms held and without spin–orbit coupling. The less a crystal screens, the more exact exchange it needs. In our tests against 125 nonmagnetic solids' measured gaps, HSE06 was mostly nearer where PBE0 gave under 5 eV, which averaged 0.5 too wide. PBE0 was nearer above. Beyond 6.5 eV both fell short. The DFT code gives the levels and the moments, and our own scripts find the band edges among them.", "caveats": ["The 4f electrons of Tm are held in the core, so these bands lack their levels, some of which may really lie inside a gap.", "Our PAW files hold the 4f electrons of Tm in the core, as those of a trivalent ion, so its 4f moments and levels are left out unless a method treats that shell by name."]}, "notes": ["The DFT code calculated the crystal as relaxed in r²SCAN, with no atom moved, in PBE0, which has 25% exact exchange at every range, with the rest of exchange and correlation from PBE.", "The 4f electrons of Tm are held in the core, so these bands lack their levels, some of which may really lie inside a gap."], "structure": {"origin_choice": 2, "cell": {"a": 11.113}, "sites": [["Tm", "16c", 0, 0, 0], ["Cd", "8b", 0.375, 0.375, 0.375], ["S", "32e", 0.2422, 0.2422, 0.2422]], "relaxed_in": "r²SCAN", "starting_structure": "a calculated one from the Materials Project"}, "values": {"band_gap_by_PBE0_in_eV": 2.82}, "notes_on_the_results": {"notes": ["Band gap (PBE0): 2.82 eV, direct, at Γ. r²SCAN's own gap is 1.61 eV, and direct."]}, "run_times": {"this_calculation": ["PBE0 single point with band energies (14 atoms, 3×3×3 k-mesh, bands at 1 k-point): 61 s on 16 vCPUs (Intel Xeon)."]}}